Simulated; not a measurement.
{"formula": "K3Cu3Ta2S8", "space_group": "C2/c", "property": "band gap", "method": {"name": "HSE06, without phonons or spin–orbit coupling, but for the values that name the coupling", "program": "dft", "known_error": "In our tests on nine compounds of Cu with an early transition metal, HSE06 was usually too wide, by 0.3 eV on average, and in two such oxides of Ag it was within 0.25."}, "notes": ["HSE06's band edges were sought on its k-mesh, at points where the ground state's bands lie at or near their edges, and where its own levels pointed to a narrower gap. So a place that symmetry doesn't fix is usually taken from those bands, and is only rough.", "The change that spin–orbit coupling makes to the gap is from HSE06 made self-consistent with it.", "Coordinates of k are in the reciprocal axes of the conventional cell."], "values": {"band_gap_eV": 3.2, "gap_type": "indirect", "valence_top_at": "near k = (0, 0.5, 0)", "conduction_bottom_at": "zone-boundary point k = (1, 0, 0)", "least_direct_gap_eV": 3.33, "least_direct_gap_at": "near k = (0, 0.5, 0)", "band_gap_with_spin_orbit_eV": 3.17, "least_direct_gap_with_spin_orbit_eV": 3.3}, "structure": {"cell": {"a": 23.325, "b": 5.51, "c": 14.196, "beta": 121}, "sites": [["K", "4a", 0, 0, 0], ["K", "8f", 0.1898, 0.4669, 0.0932], ["Cu", "4e", 0, 0.7261, 0.25], ["Cu", "8f", 0.1231, 0.2217, 0.2816], ["Ta", "8f", 0.1269, 0.2785, 0.7807], ["S", "8f", 0.038, 0.4837, 0.1591], ["S", "8f", 0.0916, 0.0425, 0.8753], ["S", "8f", 0.1575, 0.0262, 0.6866], ["S", "8f", 0.2125, 0.4727, 0.3929]], "relaxed_in": "r²SCAN+rVV10", "starting_structure": "a calculated one from the Materials Project"}, "ground_state": {"method": "r²SCAN+rVV10", "program": "dft", "energy_above_hull_meV_per_atom": 0, "band_gap_eV": 2.39, "band_gap_with_spin_orbit_eV": 2.35, "magnetic_order": "none"}, "run_times": {"this_property": ["HSE06 single point with band energies (32 atoms, 16 k-points, bands at 5 k-points): 47 s on 32 vCPUs (AMD EPYC).", "HSE06 single point with band energies (32 atoms, 9 k-points, bands at 2 k-points): 32 s on 16 vCPUs (AMD EPYC).", "HSE06+SOC single point with band energies (32 atoms, 9 k-points, bands at 2 k-points): 2.5 min on 32 vCPUs (AMD EPYC).", "Together these used 1.9 vCPU-hours."]}}